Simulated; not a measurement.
{"formula": "InGaAlSb3", "space_group": "Imm2", "property": "point defect", "of": {"defect": "Al on Ga's site"}, "method": {"name": "r²SCAN+rVV10 supercell at one k-point, searched from several starting structures in PBEsol, corrected for its size, and set against HSE06's band edges", "program": "VASP 6.6.1, with our DFT code for the band edges and the permittivity, and pydefect 0.10.1 for the correction"}, "notes": ["Charges from +2 to −2 were calculated, in a supercell of 54 atoms whose images lie 13.3 Å apart. There, at one mean-value k-point, away from Γ, VASP relaxed 15 defect structures with PBEsol, and then, with r²SCAN+rVV10, the best at each charge that the defect held. A relaxation stops, often at its first step in the second functional, once it is predicted to gain under 4 meV more in the first or 8 meV in the second, and that gain is counted. One that runs out of steps may have up to 50 meV left. The size correction (after Kumagai and Oba) uses a static permittivity of 14.6 to 14.9 by axis.", "An electron that might trap itself beside it wasn't sought. Only the nearest neighbours are listed, so longer bonds may be left out.", "The remaining notes are on the crystal's structure and ground state.", "Without spin–orbit coupling, a narrow gap in r²SCAN+rVV10 of a compound of Sb, Te, Hg or Tl can be too wide as well as too narrow.", "With spin–orbit coupling a gap in r²SCAN+rVV10 is usually too narrow, so it needn't be nearer the real one than the gap without."], "structure": {"cell": {"a": 4.417, "b": 4.424, "c": 18.834}, "sites": [["In", "2a", 0, 0, 0], ["Ga", "2a", 0, 0, 0.3305], ["Al", "2a", 0, 0, 0.6705], ["Sb", "2b", 0, 0.5, 0.2509], ["Sb", "2b", 0, 0.5, 0.5911], ["Sb", "2b", 0, 0.5, 0.9095]], "relaxed_in": "r²SCAN+rVV10", "starting_structure": "a calculated one from the Materials Project"}, "values": {"host_band_gap_eV": 0.95, "stable_charges": [0], "transition_levels": [], "formation_energy_with_fermi_level_at_valence_band_top_eV": {"0": 0.0}, "formation_energy_with_fermi_level_in_mid_gap_eV": 0.0, "growth_for_these_energies": {"favours_the_defect": "most", "chemical_potentials_from_elements_at_0_K_eV": {"Al": -0.07, "Ga": -0.01}, "in_equilibrium_with": ["the phases into which the crystal would decompose, in its place", "solid GaSb from the Materials Project", "solid AlSb from the Materials Project"]}}, "ground_state": {"method": "r²SCAN+rVV10", "program": "our DFT code", "energy_above_hull_meV_per_atom": 13, "magnetic_order": "none"}, "notes_on_the_results": {"notes": ["Aligned by the mean electrostatic potential, HSE06's valence-band top lies 0.16 eV below r²SCAN+rVV10's, and its conduction-band bottom 0.17 eV above r²SCAN+rVV10's, whose gap is 0.62 eV with the supercell's settings. These values leave out spin–orbit coupling, which narrows the ground state's gap by 0.20 eV. Unless it is said below, a deep level stays put while those edges move, so its depth changes by that edge's shift.", "The defect is neutral at every Fermi level, with no level in the gap.", "At a charge of 0, it has 4 Sb at 2.68 Å, where Ga had 4 Sb at 2.67 Å.", "These energies put the crystal 13 meV per atom above its competing phases of other formulas, which is within the functional's error, so it is taken as level with them, which narrows the chemical potentials' range or fixes them."], "on_the_method": {"known_error": "This sort of defect wasn't checked systematically, but donors' levels deeper than 0.1 eV were 0.4 eV from measured ones on average, and anion vacancies' 0.6 eV; formation energies were 0.5 eV off for Schottky and Frenkel pairs, nearly all in halides, and a like calculation of neutral oxygen vacancies was 0.8 eV off."}}, "run_times": {"this_property": ["Our DFT code, r²SCAN single point, 2 runs (6 atoms): 11 s (48 k-points) and 31 s (200 k-points) on 4 vCPUs (AMD EPYC).", "Our DFT code, r²SCAN single point with band energies, 2 runs (6 atoms, 147 k-points): 13 s (bands at 4 k-points) and 29 s (bands at 110 k-points) on 4 vCPUs (AMD EPYC).", "Our DFT code, HSE06 single point with band energies (6 atoms, 72 k-points, bands at 2 k-points): 49 s on 16 vCPUs (AMD EPYC).", "Our DFT code, r²SCAN single point with band energies (6 atoms, 147 k-points, bands at 4 k-points): 10 s on 4 vCPUs (AMD EPYC).", "Our DFT code, r²SCAN DFPT Γ-point phonons, permittivity and Born charges with their ground state (6 atoms, 200 k-points, further k-points of its own for the field's response): 73 s on 16 vCPUs (AMD EPYC).", "pydefect, finite-size charge corrections, 12 runs: 2 s each on 4 vCPUs (AMD EPYC), summing to 24 s.", "Its runs, timed or not, include those on the perfect crystal, and any on an element, but not those behind its hull of competing phases."]}}